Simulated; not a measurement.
{"material": "WSeTe on phosphorene", "family": "stacked monolayers of unlike semiconductors", "design": {"first": "phosphorene", "second": "WSeTe"}, "what": "The band offsets of one monolayer on another. The barrier for an electron is the second sheet's conduction edge less the first's, and for a hole the first's valence edge less the second's. Where a sheet's two faces are of different elements, the one named last faces the other sheet. A polar sheet's free structure may be given either way up. No sheet's stability was tested. Structures are Cartesian, in Å.", "method": "Each free sheet is relaxed in r²SCAN+rVV10 within its structure type, after a rough relaxation in PBEsol. Its band edges against the vacuum are HSE06's, with r²SCAN's shift by spin–orbit coupling. A slightly strained common cell, relaxed in r²SCAN+rVV10, adds the dipole that joining makes. It stands for a twisted or incommensurate stack, on which the spacing and binding depend. The sheets' mixing of states and screening of each other are left out, as are excitons, and an alloy is one ordered cell. All is in VASP, without spin polarisation.", "check_against_measurements": {"summary": "No barrier for electrons was scored against a measurement in this family. Five between dichalcogenides of Mo, W or Pt were missed by 0.07 eV on average (Baranowski 2017, Li 2021, Catanzaro 2023, Zhao 2024, Zhang 2025). The one that was found for another sheet, from MoS₂ into BN, is converted from two measurements for holes that disagree (Xing 2020, Huberich 2026), and the calculation is 1.3 eV under their mean. The barrier for holes failed its check, mostly through doubtful measurements that it missed by up to 2.8 eV, as from WSe₂ into SnS₂ (Zribi 2019). It was 0.4 to 0.5 eV too small into BN from three dichalcogenides (Ulstrup 2019, Sushko 2020, Magorrian 2022), and 0.4 too large from MoSe₂ into PbI₂ (Xiao 2020). From WS₂ into GaS it is 0.97 eV, against 0.58 for stoichiometric GaS and 0.92 for a sulphur-poor film (Lu 2021). The least change below is a guess from those misses. No binding energy was checked.", "properties": {"barrier for electrons": {"bar": "unchecked", "least_change_taken_as_resolved": "0.6 eV"}}, "failed": {"barrier for holes": "an error in a change of 1.12 eV, against a bar of 0.35 and 1.07 for predicting no change, mostly through three doubtful measurements among nine"}}, "caution": "Some of these results are doubtful; see the notes after them.", "first": {"name": "phosphorene", "formula": "P", "structure_type": "puckered, like black phosphorus", "edges_against_the_facing_vacuum_eV": {"r2SCAN": {"valence": -5.189, "conduction": -4.121}, "HSE06": {"valence": -5.442, "conduction": -3.887}, "HSE06_with_spin_orbit_shift": {"valence": -5.441, "conduction": -3.887}}, "edges_in_this_cell's_zone": ["0.09 Å⁻¹ from Γ", "Γ"], "gap_eV": 1.554, "least_direct_gap_eV": 1.555, "vacuum_rise_from_far_to_facing_side_eV": 0.0, "before_relaxing": {"symbols": ["P", "P", "P", "P"], "cell": [[3.2956, 0.0, 0.0], [0.0, 4.5368, 0.0], [0.0, 0.0, 16.0972]], "positions": [[0.0, 0.362944, 9.0972], [1.6478, 1.905456, 9.0972], [1.6478, 2.631344, 7.0], [0.0, -0.362944, 7.0]]}, "relaxed": {"symbols": ["P", "P", "P", "P"], "cell": [[3.280529, 0.0, 0.0], [0.0, 4.582374, 0.0], [0.0, 0.0, 16.082284]], "positions": [[0.0, 0.414175, 9.082284], [1.640265, 1.877012, 9.082284], [1.640265, 2.705361, 7.0], [0.0, 4.168199, 7.0]]}}, "second": {"name": "WSeTe", "formula": "WTeSe", "structure_type": "trigonal prisms, like MoS₂", "edges_against_the_facing_vacuum_eV": {"r2SCAN": {"valence": -4.731, "conduction": -3.255}, "HSE06": {"valence": -4.903, "conduction": -3.104}, "HSE06_with_spin_orbit_shift": {"valence": -4.648, "conduction": -3.154}}, "edges_in_this_cell's_zone": ["K", "K"], "gap_eV": 1.493, "least_direct_gap_eV": 1.493, "vacuum_rise_from_far_to_facing_side_eV": -0.772, "before_relaxing": {"symbols": ["Se", "W", "Te"], "cell": [[3.3667, 0.0, 0.0], [-1.68335, 2.915648, 0.0], [0.0, 0.0, 17.626594]], "positions": [[-0.0, 1.943765, 7.0], [0.0, 0.0, 8.681272], [-0.0, 1.943765, 10.626594]]}, "relaxed": {"symbols": ["Se", "W", "Te"], "cell": [[3.420132, 0.0, 0.0], [-1.710066, 2.961921, 0.0], [0.0, 0.0, 17.471381]], "positions": [[-0.0, 1.974614, 7.0], [-0.0, 0.0, 8.614194], [-0.0, 1.974614, 10.471381]]}}, "alignment": "type II, with electrons in phosphorene and holes in WSeTe, 0.91 eV apart", "barriers_from_first_into_second_eV": {"electron": 0.582, "hole": -0.643}, "stack": {"principal_strains": [[0.0215, -0.0151], [0.0158, -0.0202]], "spacing_A": 3.703, "rigid_binding_meV_per_A2": 19.15, "rise_of_second_sheet_by_the_dipole_eV": -0.15, "before_relaxing": {"symbols": ["P", "P", "P", "P", "P", "P", "P", "P", "P", "P", "P", "P", "P", "P", "P", "P", "P", "P", "P", "P", "P", "P", "P", "P", "P", "P", "P", "P", "P", "P", "P", "P", "Se", "W", "Te", "Se", "W", "Te", "Se", "W", "Te", "Se", "W", "Te", "Se", "W", "Te", "Se", "W", "Te", "Se", "W", "Te", "Se", "W", "Te", "Se", "W", "Te", "Se", "W", "Te", "Se", "W", "Te", "Se", "W", "Te"], "cell": [[6.702115, 0.0, 0.0], [3.351058, 18.052667, 0.0], [0.0, 0.0, 23.054665]], "positions": [[6.702115, 13.131581, 9.082284], [5.026586, 11.690837, 9.082284], [5.026586, 10.874998, 7.0], [6.702115, 9.434253, 7.0], [6.702115, 8.618414, 9.082284], [5.026586, 7.17767, 9.082284], [5.026586, 6.361831, 7.0], [6.702115, 4.921087, 7.0], [6.702115, 4.105247, 9.082284], [5.026586, 2.664503, 9.082284], [5.026586, 1.848665, 7.0], [6.702115, 0.40792, 7.0], [3.351058, 13.131581, 9.082284], [8.377643, 11.690837, 9.082284], [8.377643, 10.874998, 7.0], [3.351058, 9.434253, 7.0], [3.351058, 8.618414, 9.082284], [1.675528, 7.17767, 9.082284], [1.675528, 6.361831, 7.0], [3.351058, 4.921087, 7.0], [3.351058, 4.105247, 9.082284], [1.675528, 2.664503, 9.082284], [1.675528, 1.848665, 7.0], [3.351057, 0.40792, 7.0], [6.702115, 17.644748, 9.082284], [5.026586, 16.204004, 9.082284], [5.026586, 15.388165, 7.0], [6.702115, 13.94742, 7.0], [3.351058, 17.644748, 9.082284], [8.377644, 16.204004, 9.082284], [8.377644, 15.388165, 7.0], [3.351058, 13.94742, 7.0], [7.012115, 14.210963, 16.054665], [5.336587, 15.213889, 14.440471], [7.012115, 14.210963, 12.583284], [3.661058, 14.210963, 16.054665], [8.687644, 15.213889, 14.440471], [3.661058, 14.210963, 12.583284], [5.336587, 11.202186, 16.054665], [3.661058, 12.205112, 14.440471], [5.336587, 11.202186, 12.583284], [8.687644, 11.202186, 16.054665], [7.012115, 12.205112, 14.440471], [8.687644, 11.202186, 12.583284], [3.661058, 8.193408, 16.054665], [1.985529, 9.196334, 14.440471], [3.661058, 8.193408, 12.583284], [7.012115, 8.193408, 16.054665], [5.336586, 9.196334, 14.440471], [7.012115, 8.193408, 12.583284], [5.336586, 5.18463, 16.054665], [3.661058, 6.187556, 14.440471], [5.336586, 5.18463, 12.583284], [1.985529, 5.18463, 16.054665], [7.012115, 6.187556, 14.440471], [1.985529, 5.18463, 12.583284], [3.661058, 2.175852, 16.054665], [1.985529, 3.178778, 14.440471], [3.661058, 2.175852, 12.583284], [7.012115, 2.175852, 16.054665], [5.336586, 3.178778, 14.440471], [7.012115, 2.175852, 12.583284], [5.336587, 17.219741, 16.054665], [0.31, 0.17, 14.440471], [5.336587, 17.219741, 12.583284], [8.687644, 17.219741, 16.054665], [3.661057, 0.17, 14.440471], [8.687644, 17.219741, 12.583284]]}, "relaxed": {"symbols": ["P", "P", "P", "P", "P", "P", "P", "P", "P", "P", "P", "P", "P", "P", "P", "P", "P", "P", "P", "P", "P", "P", "P", "P", "P", "P", "P", "P", "P", "P", "P", "P", "Se", "W", "Te", "Se", "W", "Te", "Se", "W", "Te", "Se", "W", "Te", "Se", "W", "Te", "Se", "W", "Te", "Se", "W", "Te", "Se", "W", "Te", "Se", "W", "Te", "Se", "W", "Te", "Se", "W", "Te", "Se", "W", "Te"], "cell": [[6.702115, 0.0, 0.0], [3.351058, 18.052667, 0.0], [0.0, 0.0, 23.287956]], "positions": [[6.698652, 13.13429, 9.09742], [5.022141, 11.678903, 9.088596], [5.024345, 10.878996, 7.000001], [6.699611, 9.426702, 7.006998], [6.700679, 8.636419, 9.10173], [5.025866, 7.172815, 9.11255], [5.02779, 6.369384, 7.020259], [6.704567, 4.917361, 7.016906], [6.705325, 4.113516, 9.108175], [5.0305, 2.656136, 9.107177], [5.028159, 1.853821, 7.015718], [6.702215, 0.399745, 7.019873], [3.347594, 13.134289, 9.097419], [8.373201, 11.678904, 9.088598], [8.375402, 10.878996, 7.0], [3.348554, 9.426702, 7.006998], [3.349622, 8.636419, 9.10173], [1.674809, 7.172815, 9.112553], [1.676732, 6.369384, 7.020258], [3.35351, 4.917361, 7.016907], [3.354268, 4.113517, 9.108173], [1.679441, 2.656137, 9.107177], [1.677101, 1.853822, 7.015719], [3.351158, 0.399746, 7.019874], [6.704156, 17.652482, 9.115686], [5.026984, 16.189971, 9.111995], [5.026887, 15.395646, 7.017131], [6.703066, 13.944176, 7.011287], [3.353098, 17.652482, 9.115686], [8.378042, 16.18997, 9.111996], [8.377945, 15.395645, 7.01713], [3.352009, 13.944176, 7.011289], [7.012451, 14.207254, 16.287956], [5.336888, 15.224325, 14.670783], [7.013593, 14.211598, 12.806434], [3.66139, 14.207253, 16.287954], [8.687945, 15.224334, 14.670788], [3.66254, 14.2116, 12.806429], [5.337499, 11.198305, 16.287618], [3.662657, 12.217134, 14.670725], [5.339784, 11.198168, 12.811821], [8.688558, 11.198305, 16.287622], [7.013704, 12.217142, 14.670728], [8.690835, 11.198161, 12.81182], [3.661514, 8.187198, 16.287808], [1.986758, 9.205446, 14.671947], [3.662499, 8.183583, 12.815732], [7.012574, 8.1872, 16.287809], [5.33782, 9.205456, 14.671938], [7.013562, 8.183583, 12.815733], [5.336221, 5.178129, 16.286725], [3.660783, 6.192277, 14.668897], [5.334751, 5.178277, 12.802416], [1.985178, 5.178143, 16.286731], [7.011849, 6.192288, 14.668895], [1.983707, 5.178283, 12.802416], [3.660159, 2.172172, 16.285487], [1.983827, 3.187858, 14.666707], [3.657588, 2.170402, 12.802933], [7.011178, 2.17217, 16.285489], [5.334865, 3.187845, 14.666714], [7.008622, 2.170401, 12.802933], [5.336106, 17.216453, 16.287286], [0.308371, 0.181475, 14.669714], [5.334958, 17.216124, 12.811138], [8.687162, 17.216459, 16.287279], [3.659468, 0.181479, 14.669716], [8.68602, 17.216132, 12.811144]]}}, "notes_on_the_results": {"warnings": ["One barrier is too near zero for this method to settle the type of alignment."]}, "run_times": ["r²SCAN+rVV10 relaxation of a free sheet in VASP, on 10×7 k-points (4 atoms): 327 s on 16 vCPUs (Intel Xeon).", "r²SCAN and HSE06 bands of a free sheet in VASP, on 14×10 k-points (4 atoms): 232 s on 16 vCPUs (AMD EPYC).", "r²SCAN bands of a free sheet with spin–orbit coupling in VASP, on 42×30 k-points (4 atoms): 852 s on 16 vCPUs (AMD EPYC).", "r²SCAN+rVV10 relaxation of a free sheet in VASP, on 9×9 k-points (3 atoms): 325 s on 16 vCPUs (Intel Xeon).", "r²SCAN and HSE06 bands of a free sheet in VASP, on 18×18 k-points (3 atoms): 241 s on 16 vCPUs (Intel Xeon).", "r²SCAN bands of a free sheet with spin–orbit coupling in VASP, on 36×36 k-points (3 atoms): 333 s on 16 vCPUs (AMD EPYC).", "r²SCAN+rVV10 search for the stack's spacing in VASP, on 3×2 k-points (68 atoms): 1,026 s on 60 vCPUs (Intel Xeon).", "r²SCAN+rVV10 relaxation of the stack in VASP, on 3×2 k-points (68 atoms): 1,019 s on 60 vCPUs (AMD EPYC).", "r²SCAN+rVV10 energy and dipole of the stack in VASP, on 3×2 k-points (68 atoms): 572 s on 60 vCPUs (AMD EPYC).", "r²SCAN+rVV10 energy and dipole of the stack's lower sheet in VASP, on 3×2 k-points (32 atoms): 178 s on 60 vCPUs (Intel Xeon).", "r²SCAN+rVV10 energy and dipole of the stack's upper sheet in VASP, on 3×2 k-points (36 atoms): 468 s on 60 vCPUs (AMD EPYC)."]}